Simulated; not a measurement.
{"formula": "AuAlSe2", "space_group": "Ibam", "property": "lattice thermal conductivity", "of": {"temperature_K": 600}, "method": {"name": "the phonons' Boltzmann equation with three-phonon, four-phonon and isotope scattering, and wave-like tunnelling between branches, on forces from r²SCAN+rVV10", "program": "The DFT code, phono3py 4.13 and FourPhonon 1.3, with our own scripts for the force constants", "known_error": "In our test of r²SCAN+rVV10 near 300 K on 14 crystals of layers or chains, and none of molecules, it was typically a factor of 1.4 from the measured value, and mostly too high."}, "notes": ["The crystal is taken as perfectly ordered, and any mixing of its elements on one kind of site, as in a solid solution, would usually lower the conductivity, and greatly if their masses differ widely.", "The conductivity is a mean over directions, for the perfect lattice as it is at 0 K, whether or not that survives to this temperature.", "The force constants were fitted to the forces in 140 randomly displaced supercells, with Born charges found by perturbation theory with r²SCAN.", "Across weak bonds the value is the least sure: in three layered crystals, other random supercells moved it by 11 to 24%, and the ratio of the best direction to the worst by up to 37%.", "The strongest bonds set the cubic forces' share, which says little of a loosely held atom.", "The carriers' medians are weighted by the heat that each mode carries, and that of the free path needn't be the product of the other two. These medians follow whichever modes still carry the heat, so more scattering can raise them.", "The carriers' speed along a direction is only its part that way, and the figures that name no direction are of the mean.", "Branches are counted from the lowest at each wavevector.", "The phonons' mesh has 1,386 wavevectors, and a listed mode's share of the heat is that of all its equivalent wavevectors together. The modes nearest Γ also stand for the longer waves that the mesh misses, so their shares, and those of the lowest frequencies, depend on the mesh. The four-phonon rates are sampled at random, so the lifetime and share of a mode that is scattered mostly that way can be far off.", "Tunnelling between branches is in the conductivity, and is left out of the shares of the heat and of the medians.", "Wavevectors q are in the reciprocal axes of the conventional cell.", "The values leave out spin–orbit coupling.", "The remaining notes are on the crystal's structure and ground state.", "The gap in r²SCAN+rVV10 is typically 20 to 30% too narrow, by our tests.", "With spin–orbit coupling a gap in r²SCAN+rVV10 is usually too narrow, so it needn't be nearer the real one than the gap without."], "caution": "Some of these results are doubtful; see the notes after them.", "values": {"conductivity_W_per_m_K": 1.8, "conductivity_by_axis_W_per_m_K": {"a": 1.8, "b": 0.57, "c": 2.9}, "isotopically_pure_conductivity_W_per_m_K": 1.8, "conductivity_in_100_nm_grains_W_per_m_K": 1.4, "conductivity_by_axis_within_one_100_nm_grain_W_per_m_K": {"a": 1.3, "b": 0.41, "c": 2.4}, "frequency_below_which_heat_is_carried_in_100_nm_grains_cm-1": {"50%": 49, "90%": 284}, "percent_of_heat_by_the_lowest_three_branches_in_100_nm_grains": 48, "lattice_thermal_diffusivity_mm2_per_s": 1.0, "isochoric_heat_capacity_MJ_per_m3_K": 1.69, "heat_carriers": {"median_free_path_nm": 11, "median_speed_km_per_s": 1.6, "median_lifetime_ps": 10, "percent_of_heat_capacity_that_carries_half_the_heat": 2.5}, "heat_carriers_along_the_best_direction": {"median_speed_km_per_s": 1.7, "median_lifetime_ps": 3.1, "percent_of_heat_capacity_that_carries_half_the_heat": 2.7}, "heat_carriers_along_the_worst_direction": {"median_speed_km_per_s": 0.9, "median_lifetime_ps": 21, "percent_of_heat_capacity_that_carries_half_the_heat": 0.28}, "frequency_below_which_heat_is_carried_cm-1": {"50%": 34, "90%": 151}, "percent_of_heat_by_frequency_cm-1": {"0 to 50": 61, "50 to 100": 17, "100 to 150": 12, "150 to 200": 2, "200 to 250": 0, "250 to 300": 1, "300 to 350": 1, "350 to 400": 4, "over 400": 2}, "percent_of_heat_by_branch": {"1": 18, "2": 23, "3": 18, "4": 2, "5": 1, "6": 1, "7 to 24": 38}, "modes_that_carry_the_most_heat": [{"branch": 2, "at": "q = (1/9, 0, 0)", "equivalent_wavevectors": 2, "frequency_cm-1": 10, "speed_km_per_s": 1.7, "lifetime_ps": 190, "percent_of_heat": 2.1}, {"branch": 3, "at": "q = (1/9, 0, 1/11)", "equivalent_wavevectors": 4, "frequency_cm-1": 23, "speed_km_per_s": 2.9, "lifetime_ps": 41, "percent_of_heat": 2.1}, {"branch": 3, "at": "q = (1/9, 1/7, 1/11)", "equivalent_wavevectors": 8, "frequency_cm-1": 25, "speed_km_per_s": 2.6, "lifetime_ps": 27, "percent_of_heat": 1.9}, {"branch": 3, "at": "q = (0, 0, 1/11)", "equivalent_wavevectors": 2, "frequency_cm-1": 17, "speed_km_per_s": 3.2, "lifetime_ps": 58, "percent_of_heat": 1.9}, {"branch": 3, "at": "q = (0, 1/7, 1/11)", "equivalent_wavevectors": 4, "frequency_cm-1": 19, "speed_km_per_s": 2.8, "lifetime_ps": 43, "percent_of_heat": 1.9}, {"branch": 2, "at": "q = (0, 0, 1/11)", "equivalent_wavevectors": 2, "frequency_cm-1": 8, "speed_km_per_s": 1.7, "lifetime_ps": 190, "percent_of_heat": 1.7}, {"branch": 3, "at": "q = (1/9, 0, 0)", "equivalent_wavevectors": 2, "frequency_cm-1": 18, "speed_km_per_s": 3.1, "lifetime_ps": 43, "percent_of_heat": 1.6}, {"branch": 2, "at": "q = (1/9, 1/7, 0)", "equivalent_wavevectors": 4, "frequency_cm-1": 12, "speed_km_per_s": 1.6, "lifetime_ps": 80, "percent_of_heat": 1.3}], "heat_capacity_weighted_anharmonic_linewidth_percent_of_frequency": 5.3, "that_linewidth_without_four_phonon_scattering_percent": 1.7, "cubic_forces_at_classical_thermal_displacements_percent_of_harmonic": 27, "four_phonon_percent_of_heat_carrying_phonons_scattering": 24, "tunnelling_percent_of_conductivity": 5}, "structure": {"cell": {"a": 6.598, "b": 9.407, "c": 6.189}, "sites": [["Au", "4c", 0, 0, 0], ["Al", "4b", 0.5, 0, 0.25], ["Se", "8j", 0.1911, 0.3551, 0]], "relaxed_in": "r²SCAN+rVV10", "starting_structure": "a guess, made by putting other elements into another crystal's structure, and relaxing or resizing it with learned potentials"}, "ground_state": {"method": "r²SCAN+rVV10", "program": "dft", "energy_above_hull_meV_per_atom": 1, "magnetic_order": "none"}, "notes_on_the_results": {"notes": ["The conductivity would be 55% higher without four-phonon scattering, and unchanged in the relaxation-time approximation. The rise without four-phonon scattering is more than those collisions' share suggests, partly since it rests on modes with little other scattering, which are sampled coarsely.", "Our own correction for the longest sound waves, which phono3py's mesh samples poorly, gives 9% of the conductivity.", "The grains' walls are taken to scatter every phonon. The conductivity in grains includes 0.09 W/(m K) of tunnelling, which was calculated again with the walls' scattering added to the modes' widths. The values by axis within one grain include tunnelling.", "Tunnelling isn't calculated again for the mean values without four-phonon scattering and with one isotope of each element, but is held at 0.09 W/(m K).", "By the fitted force constants, the lowest optical mode at Γ is 47 cm⁻¹, moving the atoms mostly along b, with 91% of its kinetic energy on Au; and the lowest mode of the waves that double the cell, at q = (1/2, 1/2, 0), is 29 cm⁻¹, with 70% of its kinetic energy on Au and 30% on Se. Under 40 cm⁻¹ the fit can be off by tens of cm⁻¹, and can hide a weak instability. A mode can be low because its atoms are heavy, so these shares needn't show which atom is held most loosely.", "At 600 K its phonons are strongly damped. Heat then also shifts their frequencies, which is left out, and can change the value by a third or more.", "A separate calculation of its harmonic spectrum, by frozen waves, found no imaginary mode at its own wavevectors.", "The remaining notes are on the crystal's structure and ground state.", "Only estimates put some other structures of this formula higher, so one may still be lower. They rest partly on a stored DFT result in the DFT code's r²SCAN+D4, shifted by a fit to the scale of the DFT code's r²SCAN+rVV10, and partly on a structure that a learned potential relaxed, and DFT didn't."]}, "run_times": {"this_property": ["Drawing of randomly displaced supercells: 2 s on 4 vCPUs (AMD EPYC).", "r²SCAN+rVV10 single point, 112 runs: from 9 s (32 atoms, 2×2×2 k-mesh) to 24 s (40 atoms, 18 k-points) on 16 vCPUs (AMD EPYC), summing to 24 min.", "r²SCAN+rVV10 single point, 32 runs (24 atoms): from 19 s to 26 s (both of those: 12 k-points) on 4 vCPUs (AMD EPYC), summing to 12 min.", "r²SCAN DFPT permittivity and Born charges with their ground state (8 atoms, 72 k-points, further k-points of its own for the field's response): 27 s on 16 vCPUs (AMD EPYC).", "phono3py and FourPhonon, phonon Boltzmann transport with three-phonon scattering and randomly sampled four-phonon processes, after a fit of force constants to given forces (8 atoms, 1,386 three-phonon q-points): 4.0 min on 16 vCPUs (AMD EPYC).", "Together these used 8.5 vCPU-hours."]}}